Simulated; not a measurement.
{"formula": "FeHBr4", "space_group": "Cc", "property": "band gap", "method": {"name": "HSE06, without phonons or spin–orbit coupling", "program": "dft", "known_error": "In our tests on 44 magnetic insulators of 3d metals, HSE06 missed the measured gap, mostly an edge of absorption, by 0.7 eV on average, and was usually too wide."}, "notes": ["Whether the gap is direct is judged in the zone of the magnetic cell, which is twice as large as the crystal's primitive cell and folds its bands.", "Excitations within a partly filled d shell can absorb light far below this gap.", "The remaining notes are on the crystal's structure and ground state.", "r²SCAN+U+rVV10 can choose the wrong magnetic order, or give one to a crystal that really has none."], "caution": "The crystal's structure or ground state is in some doubt; see the notes after the results.", "structure": {"cell": {"a": 8.712, "b": 12.371, "c": 7.736, "beta": 124.12}, "sites": [["Fe", "4a", 0, 0.1323, 0], ["H", "4a", 0.0795, 0.3526, 0.2479], ["Br", "4a", 0.035, 0.2518, 0.7984], ["Br", "4a", 0.2169, -0.0006, 0.1744], ["Br", "4a", 0.1981, 0.4609, 0.2761], ["Br", "4a", 0.4574, 0.2668, 0.738]], "relaxed_in": "r²SCAN+U+rVV10 (U = 2.5 eV on Fe)", "starting_structure": "a calculated one from the Alexandria database"}, "values": {"band_gap_eV": 2.7, "gap_type": "direct", "least_direct_gap_eV": 2.7, "sizes_of_the_largest_moments_within_atomic_spheres_μB": {"Fe": 3.88, "Br": 0.18}}, "ground_state": {"method": "r²SCAN+U+rVV10", "program": "dft", "energy_above_hull_meV_per_atom": 76, "band_gap_eV": 1.99, "magnetic_order": "antiferromagnetic"}, "notes_on_the_results": {"notes": ["The remaining notes are on the crystal's structure and ground state.", "The crystal's relaxation moved far from the starting structure.", "In its magnetic order, a distortion strains the crystal by up to 0.3% and shifts atoms by up to 0.01 Å, which is averaged out in the structure that is given."]}, "run_times": {"this_property": ["HSE06 single point with band energies (24 atoms, 12 k-points, bands at 7 k-points, spin-polarised): 1.7 min on 32 vCPUs (Intel Xeon)."]}}